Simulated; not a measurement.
{"molecule": "HfCl3(StBu)", "what": "How (tert-butanethiolato)trichlorohafnium ionises, takes up an electron and breaks into ions, in the gas", "formula": "C4H9Cl3HfS", "ligands": {"StBu": "tert-butanethiolato"}, "about": "Each species is calculated as one molecule in vacuum, in its lowest form found. Molecules are chosen to fill series, and some have never been made.", "series": ["The ions of MCl3(StBu), in the gas", "The ions of HfCl3X, in the gas", "Ions by the loss of Cl from MCl3(StBu), in the gas", "Ions by the loss of Cl from HfCl3X, in the gas", "Ions by the loss of StBu from MCl3(StBu), in the gas", "Ions by the loss of X from HfCl3X, in the gas"], "method": {"program": "PySCF 2.15.1, with density fitting. Our own code converges most of its orbitals, by direct minimisation, moves the atoms, and does some of its sums in a faster order.", "structures": "Relaxed in ωB97X-D3(BJ) and def2-TZVP (def2-SVP on C and H past 12 atoms), with core potentials beyond Kr, and with diffuse s and p functions for an anion. Differences of its forces gave the harmonic vibrations. Hirshfeld's charges and spins rest on spherical, spin-restricted Hartree–Fock atoms in their ground configurations, with fractional fillings.", "search": "A neutral's shapes, conformers and spins were searched with the learned potential OrbMol-v2, and then with DFT. Each ion was relaxed in its likely spins, first in def2-SVP, from the neutral's structure, from forms that the potential proposed and, with up to 8 atoms, from stretched and bent ones. It's the lowest form that any start reached, even if its bonds changed. Other isomers weren't searched for, and may lie lower.", "energies": "Differences of single points on those structures, with all electrons and scalar relativity (X2C), in x2c-TZVPPall with diffuse s, p and d functions (on H, x2c-TZVPall with a diffuse s). Each electronic state is the lowest found in ωB97X-D3(BJ), and the other methods start from it. Open shells are unrestricted, and so is a singlet where that was found to lower it. The main method is ωB97M-V, whose VV10 term is added after convergence, and B2GP-PLYP is a double hybrid. Each species has the spin that is lowest in ωB97M-V, unless all three other functionals put another lower. PBE0, and r²SCAN more so, tend to spread a hole or an extra electron too widely, which makes such ions too stable. An anion counts only if it holds its electron, in ωB97M-V and at its own structure, since the energy of one that doesn't depends on the basis.", "shared_terms": "Every method's value includes the same spin–orbit shift, from two-component X2C with Boettger's screening, in a split-valence basis, with 30% exact and 70% non-collinear Slater exchange, whose spin part is scaled where a transition metal's spin would otherwise change. In tests that scaling itself lowered a state by up to 0.14 eV (2% of an ionisation energy), and which states had it isn't recorded. The shift can also miss much of a degenerate level's lowering, which matters most in small radicals of heavy metals. Adiabatic values and thresholds are for 0 K, with the same unscaled zero-point energies. Vertical ones have none. An affinity is positive where the anion lies below the neutral.", "neutrals_whose_search_was_refined_in_PBE0-D3(BJ)_in_dft": ["HfCl3(StBu)", "HfCl3", "StBu"]}, "checks_against_measurements": ["On 24 measured vertical ionisation energies of transition metals' compounds (d⁰ and d¹⁰ halides and oxides, metallocenes and two carbonyls), ωB97M-V is off by a mean of 0.22 eV (2.3%), which passes the limit of 5% that was set beforehand, as do its trends. It had no case like this one, so this counts as unchecked.", "On 23 measured adiabatic ionisation energies of transition metals' compounds (small oxides, carbonyls, Cp compounds and three monofluorides), ωB97M-V is off by a mean of 0.22 eV (2.9%), which passes the limit of 5% that was set beforehand, as do its trends. It had no case like this one, so this counts as unchecked.", "On 36 measured adiabatic electron affinities of transition metals' compounds (mostly oxides and carbonyls, with only two halides), ωB97M-V is off by a mean of 0.20 eV (9.8%), which passes the limit of 12% that was set beforehand, as do its trends. It had no case like this one, so this counts as unchecked.", "On 14 measured vertical detachment energies (two thirds of them of metal halides' closed-shell anions), ωB97M-V is off by a mean of 0.13 eV (2.7%), but that is too few to judge. It gave no value for 1 more. Its mean signed error is -2.0%, and its largest is 0.22 eV. Its differences between related molecules are 17% off, and 5 of the 5 that are clearly not zero have the right sign. The other methods' mean errors are PBE0-D3(BJ) 11.1% on 14, r²SCAN-D4 15.0% on 14, B2GP-PLYP-D3(BJ) 5.4% on 14, CCSD(T) 1.2% on 14.", "On 16 measured thresholds of dissociative ionisation (of halomethanes, three hydrides and three carbonyls), ωB97M-V is off by a mean of 0.25 eV (2.1%), which passes the limit of 3% that was set beforehand, as do its trends. It had no case like this one, so this counts as unchecked.", "Vertical affinities and the other thresholds have no check of their own."], "check_of_the_search": "120 of these molecules, of up to 25 atoms, were drawn at random and calculated again from other starts, with twice the search. Of 63 main-group ones, 59 kept their ionisation energies and adiabatic affinity within 0.05 eV (about 0.5% of an ionisation energy), and in 1 a value changed by over 0.2 eV or only one search found the ion. Of 57 with a transition metal, 54 kept their ionisation energies and adiabatic affinity within 0.05 eV (about 0.5% of an ionisation energy), and in none a value changed by over 0.2 eV or only one search found the ion.", "check_in_a_second_code": "Psi4 1.11 repeated ωB97M-V's single points for 56 small molecules drawn at random, from its own first guess and with no search for the electronic state. Of 99 adiabatic ionisation energies and affinities, 88 agree within 0.02 eV (about 0.2% of an ionisation energy, or 1% of an affinity), and 9 differ by over 0.1 eV. In 8 of those Psi4's total energies are the higher, as they would be if it stopped in a higher state. The median difference is 0.3 meV. ", "doubts": ["Some of these results are doubtful; see the notes after them."], "ionisation": {"vertical_ionisation_energy": {"eV": {"ωB97M-V": 9.35, "PBE0-D3(BJ)": 9.19, "r²SCAN-D4": 9.12, "B2GP-PLYP-D3(BJ)": 9.32}, "agreement": "They agree on its sign, and span 0.23 eV (2% of ωB97M-V's).", "of_which_eV": {"spin–orbit": 0.0}}, "adiabatic_ionisation_energy": {"eV": {"ωB97M-V": 8.93, "PBE0-D3(BJ)": 8.8, "r²SCAN-D4": 8.78, "B2GP-PLYP-D3(BJ)": 8.91}, "agreement": "They agree on its sign, and span 0.15 eV (2% of ωB97M-V's).", "of_which_eV": {"zero-point": -0.03, "spin–orbit": 0.0}}, "the_ion's_relaxation_from_the_neutral's_structure_in_ωB97M-V_eV": -0.4, "the_orbital_that_is_emptied_in_ωB97M-V": {"percent_on": {"S 3p": 78, "Hf 5d": 8, "Cl 3p": 5}, "rms_radius_Å": 1.7, "without_that_electron_it_is_a": "doublet"}}, "attachment": {"vertical_electron_affinity": {"eV": {"ωB97M-V": 0.81, "PBE0-D3(BJ)": 0.8, "r²SCAN-D4": 0.78, "B2GP-PLYP-D3(BJ)": 0.64}, "agreement": "They agree on its sign, and span 0.17 eV (21% of ωB97M-V's).", "of_which_eV": {"spin–orbit": 0.02}}, "adiabatic_electron_affinity": {"eV": {"ωB97M-V": 1.1, "PBE0-D3(BJ)": 1.06, "r²SCAN-D4": 1.05, "B2GP-PLYP-D3(BJ)": 0.96}, "agreement": "They agree on its sign, and span 0.14 eV (13% of ωB97M-V's).", "of_which_eV": {"zero-point": 0.04, "spin–orbit": -0.01}}, "anion's_vertical_detachment_energy": {"eV": {"ωB97M-V": 1.71, "PBE0-D3(BJ)": 1.67, "r²SCAN-D4": 1.68, "B2GP-PLYP-D3(BJ)": 1.55}, "agreement": "They agree on its sign, and span 0.16 eV (9% of ωB97M-V's).", "of_which_eV": {"spin–orbit": 0.02}}, "the_ion's_relaxation_from_the_neutral's_structure_in_ωB97M-V_eV": -0.28, "the_extra_electron's_orbital_in_the_relaxed_anion_in_ωB97M-V": {"percent_on": {"Hf 5d": 66, "Cl 3p": 9, "Hf 6s": 7, "beyond the free atoms' filled and partly filled shells": 12}, "rms_radius_Å": 1.8, "without_that_electron_it_is_a": "singlet"}}, "breaking": {"a_threshold_is": "The least energy that an electron has to bring, for two parts at rest in their lowest forms. An ion can appear later than that, since no barrier or rate of breaking is calculated, and attachment happens only at the molecule's resonances, which aren't calculated either. A negative threshold means that the step gives out energy. To break a bond into neutrals or an ion pair, an electron usually has to excite the molecule first, which can take several eV more than the energy given. Only the breaks that are listed were calculated, and another, such as one within a ligand or the loss of H2 or HX, may need less.", "breaks": [{"parts": [{"species": "HfCl2(StBu)", "name": "(tert-butanethiolato)dichlorohafnium", "spins": {"HfCl2(StBu)": "doublet", "HfCl2(StBu)⁺": "singlet", "HfCl2(StBu)⁻": "singlet"}, "in_ωB97M-V_eV": {"adiabatic ionisation energy, to HfCl2(StBu)⁺ (rearranged)": 6.37, "adiabatic electron affinity": 1.1}, "notes": ["HfCl2(StBu)⁺ has 1 new Hf–C contact at a bonding distance (2.36 Å) and 2 new Hf–H contacts at a bonding distance (2.24, 2.34 Å).", "In the search's def2-SVP, the lowest form with the neutral's bonds is a triplet 2.5 eV higher, which may not be a minimum."]}, {"species": "Cl", "name": "chlorine atom", "spins": {"Cl": "doublet", "Cl⁺": "triplet", "Cl⁻": "singlet"}, "in_ωB97M-V_eV": {"adiabatic ionisation energy": 12.99, "adiabatic electron affinity": 3.59}}], "thresholds": [{"bond dissociation energy at 0 K": "HfCl3(StBu) → HfCl2(StBu) + Cl", "eV": {"ωB97M-V": 5.31, "PBE0-D3(BJ)": 5.26, "r²SCAN-D4": 5.3, "B2GP-PLYP-D3(BJ)": 5.36}, "agreement": "They agree on its sign, and span 0.10 eV (2% of ωB97M-V's).", "of_which_eV": {"zero-point": -0.05, "spin–orbit": -0.02}}, {"dissociative ionisation": "e⁻ + HfCl3(StBu) → HfCl2(StBu)⁺ (rearranged) + Cl + 2 e⁻", "eV": {"ωB97M-V": 11.68, "PBE0-D3(BJ)": 11.59, "r²SCAN-D4": 11.66, "B2GP-PLYP-D3(BJ)": 11.66}, "agreement": "They agree on its sign, and span 0.09 eV (1% of ωB97M-V's).", "of_which_eV": {"zero-point": -0.04, "spin–orbit": -0.07}, "dissociation_energy_of_HfCl3(StBu)⁺_into_these_in_ωB97M-V_eV": 2.76}, {"dissociative ionisation": "e⁻ + HfCl3(StBu) → HfCl2(StBu) + Cl⁺ + 2 e⁻", "eV": {"ωB97M-V": 18.3, "PBE0-D3(BJ)": 18.23, "r²SCAN-D4": 18.33, "B2GP-PLYP-D3(BJ)": 18.24}, "agreement": "They agree on its sign, and span 0.10 eV (1% of ωB97M-V's).", "of_which_eV": {"zero-point": -0.05, "spin–orbit": 0.0}, "dissociation_energy_of_HfCl3(StBu)⁺_into_these_in_ωB97M-V_eV": 9.37}, {"dissociative attachment": "e⁻ + HfCl3(StBu) → HfCl2(StBu)⁻ + Cl", "eV": {"ωB97M-V": 4.21, "PBE0-D3(BJ)": 4.22, "r²SCAN-D4": 4.23, "B2GP-PLYP-D3(BJ)": 4.32}, "agreement": "They agree on its sign, and span 0.11 eV (3% of ωB97M-V's).", "of_which_eV": {"zero-point": -0.08, "spin–orbit": -0.06}, "dissociation_energy_of_HfCl3(StBu)⁻_into_these_in_ωB97M-V_eV": 5.31}, {"dissociative attachment": "e⁻ + HfCl3(StBu) → HfCl2(StBu) + Cl⁻", "eV": {"ωB97M-V": 1.73, "PBE0-D3(BJ)": 1.74, "r²SCAN-D4": 1.73, "B2GP-PLYP-D3(BJ)": 1.85}, "agreement": "They agree on its sign, and span 0.12 eV (7% of ωB97M-V's).", "of_which_eV": {"zero-point": -0.05, "spin–orbit": 0.02}, "dissociation_energy_of_HfCl3(StBu)⁻_into_these_in_ωB97M-V_eV": 2.83}, {"ion pair": "e⁻ + HfCl3(StBu) → HfCl2(StBu)⁺ (rearranged) + Cl⁻ + e⁻", "eV": {"ωB97M-V": 8.09, "PBE0-D3(BJ)": 8.07, "r²SCAN-D4": 8.09, "B2GP-PLYP-D3(BJ)": 8.15}, "agreement": "They agree on its sign, and span 0.08 eV (1% of ωB97M-V's).", "of_which_eV": {"zero-point": -0.04, "spin–orbit": -0.03}}]}, {"parts": [{"species": "HfCl3", "name": "hafnium trichloride", "spins": {"HfCl3": "doublet", "HfCl3⁺": "singlet", "HfCl3⁻": "singlet"}, "in_ωB97M-V_eV": {"adiabatic ionisation energy": 7.78, "adiabatic electron affinity": 1.34}}, {"species": "StBu", "name": "tert-butanethiyl radical", "spins": {"StBu": "doublet", "StBu⁺": "singlet", "StBu⁻": "singlet"}, "in_ωB97M-V_eV": {"adiabatic ionisation energy, to StBu⁺ (rearranged)": 6.3, "adiabatic electron affinity": 2.04}, "notes": ["StBu⁺ has 1 stretched or broken C–C bond (2.75 Å) and 1 new C–S contact at a bonding distance (1.79 Å).", "In the search's def2-SVP, the lowest form with the neutral's bonds is a triplet 2.2 eV higher, which may not be a minimum."]}], "thresholds": [{"bond dissociation energy at 0 K": "HfCl3(StBu) → HfCl3 + StBu", "eV": {"ωB97M-V": 3.96, "PBE0-D3(BJ)": 3.93, "r²SCAN-D4": 3.9, "B2GP-PLYP-D3(BJ)": 4.09}, "agreement": "They agree on its sign, and span 0.19 eV (5% of ωB97M-V's).", "of_which_eV": {"zero-point": -0.08, "spin–orbit": 0.02}}, {"dissociative ionisation": "e⁻ + HfCl3(StBu) → HfCl3⁺ + StBu + 2 e⁻", "eV": {"ωB97M-V": 11.73, "PBE0-D3(BJ)": 11.68, "r²SCAN-D4": 11.68, "B2GP-PLYP-D3(BJ)": 11.84}, "agreement": "They agree on its sign, and span 0.16 eV (1% of ωB97M-V's).", "of_which_eV": {"zero-point": -0.06, "spin–orbit": 0.0}, "dissociation_energy_of_HfCl3(StBu)⁺_into_these_in_ωB97M-V_eV": 2.81}, {"dissociative ionisation": "e⁻ + HfCl3(StBu) → HfCl3 + StBu⁺ (rearranged) + 2 e⁻", "eV": {"ωB97M-V": 10.26, "PBE0-D3(BJ)": 10.22, "r²SCAN-D4": 10.14, "B2GP-PLYP-D3(BJ)": 10.44}, "agreement": "They agree on its sign, and span 0.30 eV (3% of ωB97M-V's).", "of_which_eV": {"zero-point": -0.11, "spin–orbit": 0.03}, "dissociation_energy_of_HfCl3(StBu)⁺_into_these_in_ωB97M-V_eV": 1.33}, {"dissociative attachment": "e⁻ + HfCl3(StBu) → HfCl3⁻ + StBu", "eV": {"ωB97M-V": 2.62, "PBE0-D3(BJ)": 2.73, "r²SCAN-D4": 2.8, "B2GP-PLYP-D3(BJ)": 2.76}, "agreement": "They agree on its sign, and span 0.18 eV (7% of ωB97M-V's).", "of_which_eV": {"zero-point": -0.09, "spin–orbit": 0.0}, "dissociation_energy_of_HfCl3(StBu)⁻_into_these_in_ωB97M-V_eV": 3.72}, {"dissociative attachment": "e⁻ + HfCl3(StBu) → HfCl3 + StBu⁻", "eV": {"ωB97M-V": 1.91, "PBE0-D3(BJ)": 2.0, "r²SCAN-D4": 1.94, "B2GP-PLYP-D3(BJ)": 2.11}, "agreement": "They agree on its sign, and span 0.20 eV (10% of ωB97M-V's).", "of_which_eV": {"zero-point": -0.1, "spin–orbit": 0.03}, "dissociation_energy_of_HfCl3(StBu)⁻_into_these_in_ωB97M-V_eV": 3.01}, {"ion pair": "e⁻ + HfCl3(StBu) → HfCl3⁻ + StBu⁺ (rearranged) + e⁻", "eV": {"ωB97M-V": 8.92, "PBE0-D3(BJ)": 9.02, "r²SCAN-D4": 9.04, "B2GP-PLYP-D3(BJ)": 9.11}, "agreement": "They agree on its sign, and span 0.19 eV (2% of ωB97M-V's).", "of_which_eV": {"zero-point": -0.12, "spin–orbit": 0.01}}]}], "notes": ["In ωB97M-V the lowest dissociative ionisation here is e⁻ + HfCl3(StBu) → HfCl3 + StBu⁺ (rearranged) + 2 e⁻, at 10.26 eV. It's the lowest in the other methods too.", "Of the thresholds given, the lowest whose ion keeps its own bonds is e⁻ + HfCl3(StBu) → HfCl3⁺ + StBu + 2 e⁻, at 11.73 eV.", "In ωB97M-V the lowest dissociative attachment here is e⁻ + HfCl3(StBu) → HfCl2(StBu) + Cl⁻, at 1.73 eV. It's the lowest in the other methods too."]}, "structures": [{"species": "HfCl3(StBu)", "spin": "singlet", "in_ωB97X-D3(BJ)": {"parts": [{"part": "Hf", "count": 1, "Hirshfeld_charge_e": 0.59}, {"part": "Cl", "count": 2, "distances_Å": {"Hf–Cl": 2.334}, "Hirshfeld_charge_e": -0.19}, {"part": "Cl", "count": 1, "distances_Å": {"Hf–Cl": 2.316}, "Hirshfeld_charge_e": -0.17}, {"part": "StBu", "count": 1, "distances_Å": {"Hf–S": 2.385}, "Hirshfeld_charge_e": -0.05}], "angles_degrees": {"Cl–Hf–Cl": [109, 110, 111], "Cl–Hf–S": [103, 111, 113]}, "zero_point_energy_eV": 3.492, "atoms_Å": "Hf 0.000 0.000 0.000; Cl 0.154 -1.851 1.414; Cl 0.799 1.918 1.064; Cl 1.254 -0.415 -1.902; C -4.621 0.469 0.341; C -3.190 0.966 0.565; C -2.642 0.412 1.882; C -3.139 2.495 0.556; S -2.193 0.344 -0.871; H -4.661 -0.631 0.331; H -5.272 0.835 1.153; H -5.019 0.838 -0.616; H -2.642 -0.688 1.891; H -3.263 0.761 2.723; H -1.620 0.776 2.094; H -2.113 2.861 0.711; H -3.775 2.893 1.365; H -3.507 2.894 -0.401"}}, {"species": "HfCl3(StBu)⁺", "spin": "doublet", "⟨S²⟩_in_ωB97M-V": 0.75, "starts_relaxed": {"by the learned potential": 24, "by DFT": 2}, "in_ωB97X-D3(BJ)": {"parts": [{"part": "Hf", "count": 1, "Hirshfeld_charge_e": 0.7, "Hirshfeld_spin": 0.04}, {"part": "Cl", "count": 1, "distances_Å": {"Hf–Cl": 2.276}, "Hirshfeld_charge_e": -0.08, "Hirshfeld_spin": 0.0}, {"part": "Cl", "count": 2, "distances_Å": {"Hf–Cl": 2.291}, "Hirshfeld_charge_e": -0.1, "Hirshfeld_spin": 0.01}, {"part": "StBu", "count": 1, "distances_Å": {"Hf–S": 2.593}, "Hirshfeld_charge_e": 0.57, "Hirshfeld_spin": 0.94}], "angles_degrees": {"Cl–Hf–Cl": [112, 116], "Cl–Hf–S": [99, 108, 109]}, "zero_point_energy_eV": 3.466, "atoms_Å": "Hf 0.000 0.000 0.000; Cl 0.194 -2.262 0.162; Cl 2.009 0.992 -0.482; Cl -1.767 0.608 -1.320; C -1.514 2.768 3.675; C -0.507 2.348 2.599; C -0.795 3.011 1.252; C 0.947 2.598 3.061; S -0.585 0.529 2.470; H -1.311 2.270 4.635; H -2.547 2.547 3.370; H -1.427 3.855 3.826; H -0.044 2.748 0.486; H -0.732 4.104 1.371; H -1.804 2.775 0.883; H 1.168 2.099 4.016; H 1.687 2.291 2.307; H 1.050 3.684 3.215"}}, {"species": "HfCl3(StBu)⁻", "spin": "doublet", "⟨S²⟩_in_ωB97M-V": 0.75, "starts_relaxed": {"by the learned potential": 24, "by DFT": 3}, "in_ωB97X-D3(BJ)": {"parts": [{"part": "Hf", "count": 1, "Hirshfeld_charge_e": 0.35, "Hirshfeld_spin": 0.76}, {"part": "Cl", "count": 2, "distances_Å": {"Hf–Cl": 2.423}, "Hirshfeld_charge_e": -0.32, "Hirshfeld_spin": 0.03}, {"part": "Cl", "count": 1, "distances_Å": {"Hf–Cl": 2.434}, "Hirshfeld_charge_e": -0.32, "Hirshfeld_spin": 0.04}, {"part": "StBu", "count": 1, "distances_Å": {"Hf–S": 2.434}, "Hirshfeld_charge_e": -0.38, "Hirshfeld_spin": 0.12}], "angles_degrees": {"Cl–Hf–Cl": [100, 101, 129], "Cl–Hf–S": [101, 105, 123]}, "zero_point_energy_eV": 3.455, "atoms_Å": "Hf 0.000 0.000 0.000; Cl 0.117 -2.189 1.031; Cl 1.015 2.097 0.705; Cl 1.200 -0.385 -2.061; C -4.182 0.623 2.120; C -2.765 1.111 1.803; C -1.770 0.485 2.786; C -2.699 2.639 1.889; S -2.359 0.595 0.073; H -4.238 -0.475 2.055; H -4.482 0.931 3.139; H -4.906 1.042 1.403; H -1.772 -0.612 2.711; H -2.022 0.765 3.825; H -0.743 0.847 2.603; H -1.687 2.995 1.645; H -2.959 2.983 2.907; H -3.403 3.097 1.176"}}], "notes_on_the_results": {"doubts": ["The triplet of HfCl2(StBu)⁻ lies too close to its singlet to be sure of its spin.", "In ωB97M-V, HfCl2(StBu)⁻ is a mixture of spins (⟨S²⟩ is 0.32, against 0.00 for a pure singlet), and no energy is corrected for that."]}, "run_times": ["ωB97X-D3(BJ) relaxations of a neutral species, with its vibrations, and its single points in four functionals and with spin–orbit coupling, and its ions at that structure, its Hartree–Fock orbitals and its dipole in small fields, in PySCF (18 atoms): 1,423 s on 16 vCPUs (AMD EPYC).", "search over the ions' shapes, conformers and spins, with the learned potential OrbMol-v2, 4 runs (4 to 18 atoms): 16 to 164 s each on 4 vCPUs (AMD EPYC).", "ωB97X-D3(BJ) relaxations of a cation, with its vibrations, and its single points in four functionals and with spin–orbit coupling, in PySCF (18 atoms): 857 s on 16 vCPUs (AMD EPYC).", "ωB97X-D3(BJ) relaxations of an anion, with its vibrations, and its single points in four functionals and with spin–orbit coupling, in PySCF (18 atoms): 2,244 s on 16 vCPUs (AMD EPYC).", "search over shapes, conformers and spins, with the learned potential OrbMol-v2 (17 atoms): 56 s on 4 vCPUs (AMD EPYC).", "ωB97X-D3(BJ) relaxations of a neutral species, with its vibrations, and its single points in four functionals and with spin–orbit coupling, and its ions at that structure, its Hartree–Fock orbitals and its dipole in small fields, in PySCF (17 atoms): 1,821 s on 8 vCPUs (AMD EPYC).", "ωB97X-D3(BJ) relaxations of a cation, with its vibrations, and its single points in four functionals and with spin–orbit coupling, in PySCF (17 atoms): 973 s on 8 vCPUs (AMD EPYC).", "ωB97X-D3(BJ) relaxations of an anion, with its vibrations, and its single points in four functionals and with spin–orbit coupling, in PySCF (17 atoms): 2,968 s on 8 vCPUs (AMD EPYC).", "ωB97X-D3(BJ) relaxations of a neutral species, with its vibrations, and its single points in four functionals and with spin–orbit coupling, and its ions at that structure, its Hartree–Fock orbitals and its dipole in small fields, in PySCF, 3 runs (1 to 14 atoms): 20 to 1,002 s each on 4 vCPUs (AMD EPYC).", "ωB97X-D3(BJ) relaxations of a cation, with its vibrations, and its single points in four functionals and with spin–orbit coupling, in PySCF, 3 runs (1 to 14 atoms): 14 to 410 s each on 4 vCPUs (AMD EPYC).", "ωB97X-D3(BJ) relaxations of an anion, with its vibrations, and its single points in four functionals and with spin–orbit coupling, in PySCF, 3 runs (1 to 14 atoms): 13 to 726 s each on 4 vCPUs (AMD EPYC)."]}